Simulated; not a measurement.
{"material": "CuZn(110) on CuAlO₂(01−12) (delafossite structure)", "family": "metal films on ceramics with which they would react", "design": {"metal": "CuZn(110)", "substrate": "CuAlO2(01-12)"}, "interface": "CuZn(110) on CuAlO₂(01−12) (delafossite structure)", "metal_structure": "caesium chloride", "model": "A clean film on a clean face, at 0 K. It is strained to a common cell with at least six of its atoms to a layer, and never to a smaller one or a multiple of that, even where the two lattices match, so it usually meets the face at many different sites. The work of adhesion is the work to part them, or twice the metal's surface energy if that is less. The contact angle follows from it by the Young–Dupré equation.", "method": "r²SCAN+rVV10 with PAW at 450 eV, in the DFT code. The learned potential PET-MAD searched for the face's reconstruction and the film's placing, and DFT relaxed the lowest that it found, with the ceramic's lower half held and the film's outer layers rigid. There is no dipole correction. Each material's crystal and surface energy, and an insulator's band edges, were calculated once beforehand, and aren't among this design's timed runs.", "check_against_measurements": {"summary": "This method failed its check. On 45 pairs that would react, changes in the work of adhesion were 1.3 J/m² from those of liquid drops, mostly read at second hand, where 0.45 was allowed and predicting none gives 0.94. Under half of the large changes had the right sign. The drops' works were divided by 0.78, for temperature. A real drop lies on the products of its reaction, while this film lies on the unreacted crystal. The angle was not scored, and the height and any barrier are unchecked.", "properties": {}}, "warnings": ["The film is perfectly ordered, and none of its elements is let gather at a face. Its contact angle is only formal."], "work_of_adhesion_J_per_m2": 0.97, "work_to_part_J_per_m2": 0.97, "work_to_part_before_sides_relax_J_per_m2": 1.98, "work_to_part_by_PET_MAD_J_per_m2": 0.65, "given_back_as_sides_relax_J_per_m2": {"film": 0.08, "ceramic": 0.93}, "contact_angle_degrees": 113, "metal_surface_energy_J_per_m2": 1.61, "ceramic_surface_energy_mean_of_both_faces_J_per_m2": 1.3, "first_layer_above_highest_ceramic_atom_angstrom": 1.82, "first_layer_to_nearest_ceramic_atom": {"Cu–O": {"least_angstrom": 2.36, "mean_angstrom": 2.91, "film_atoms": 4, "film_atoms_near_the_least": 1, "near_means_within_angstrom": 0.35}, "Cu–Al": {"least_angstrom": 3.01, "mean_angstrom": 3.33, "film_atoms": 4, "film_atoms_near_the_least": 2, "near_means_within_angstrom": 0.35}, "Cu–Cu": {"least_angstrom": 2.38, "mean_angstrom": 2.52, "film_atoms": 4, "film_atoms_near_the_least": 4, "near_means_within_angstrom": 0.35}, "Zn–O": {"least_angstrom": 2.13, "mean_angstrom": 2.76, "film_atoms": 4, "film_atoms_near_the_least": 2, "near_means_within_angstrom": 0.35}, "Zn–Al": {"least_angstrom": 2.89, "mean_angstrom": 3.35, "film_atoms": 4, "film_atoms_near_the_least": 2, "near_means_within_angstrom": 0.35}, "Zn–Cu": {"least_angstrom": 2.42, "mean_angstrom": 2.96, "film_atoms": 4, "film_atoms_near_the_least": 2, "near_means_within_angstrom": 0.35}}, "in_the_top_angstrom_of_a_cell_of_the_bare_face": "2 O, 1 Cu and 1 Al", "area_angstrom2": 50.0, "film_principal_strains": [0.0349, 0.0103], "angle_as_laid_between_film_shortest_in_plane_bond_and_face_shortest_repeat_degrees": 34.6, "k_mesh": [4, 3, 1], "electron_barrier_with_HSE06_edges_eV": 1.92, "ceramic_HSE06_gap_on_its_mesh_eV": 3.52, "barrier_range_over_the_middle_atoms_eV": 0.41, "barrier_definition": "The bulk's HSE06 conduction edge, lined up on the electrostatic potential at the slab's middle atoms, less the slab's r²SCAN+rVV10 Fermi level. The range is the span of those atoms' line-ups. That span is between single sites of a thin, relaxed slab, and isn't the mean's error. In 173 test designs the innermost atoms alone moved the mean by at most about 0.25 eV.", "bulk_HSE06_and_r2SCAN_edges_seconds_on_16_CPUs": 15, "crystals": ["CuAlO₂ is indexed in R-3m, with a = 2.836 Å, c = 16.919 Å, as DFT relaxed it. It started from the Materials Project's entry mp-3748, which PET-MAD relaxed first.", "CuZn is indexed in Pm-3m, with a = 2.906 Å, as DFT relaxed it. It started from the Crystallography Open Database's entry 9008814, which PET-MAD relaxed first."], "structure_relaxed_by_PET_MAD": {"cell_angstrom": [[0.0, 5.872, 0.0], [-8.507, 0.0, 0.0], [0.0, 0.0, 27.449]], "elements": ["O", "O", "O", "Al", "Al", "Al", "Cu", "Cu", "Cu", "O", "O", "O", "O", "O", "O", "Al", "Al", "Al", "Cu", "Cu", "Cu", "O", "O", "O", "O", "O", "O", "Cu", "Cu", "Cu", "Al", "Al", "Al", "O", "O", "O", "O", "O", "O", "Al", "Al", "Al", "Cu", "Cu", "Cu", "O", "O", "O", "Zn", "Zn", "Zn", "Zn", "Cu", "Cu", "Cu", "Cu", "Zn", "Zn", "Zn", "Zn", "Cu", "Cu", "Cu", "Cu", "Zn", "Zn", "Zn", "Zn", "Cu", "Cu", "Cu", "Cu", "Zn", "Zn", "Zn", "Zn", "Cu", "Cu", "Cu", "Cu"], "positions_angstrom": [[-5.672, 3.139, 5.5], [-2.836, 3.139, 5.5], [-0.001, 3.139, 5.5], [-4.254, 4.103, 6.074], [-1.418, 4.103, 6.074], [-7.089, 4.103, 6.074], [-5.671, 1.36, 6.016], [-2.836, 1.36, 6.016], [-0.0, 1.36, 6.016], [-5.671, 5.404, 6.424], [-2.836, 5.404, 6.424], [-0.0, 5.404, 6.424], [-4.254, 3.844, 7.895], [-1.418, 3.844, 7.895], [-7.089, 3.844, 7.895], [-5.671, 5.018, 8.34], [-2.836, 5.018, 8.34], [-0.0, 5.018, 8.34], [-4.253, 2.053, 8.383], [-1.418, 2.053, 8.383], [-7.089, 2.053, 8.383], [-4.253, 0.271, 8.871], [-1.418, 0.271, 8.871], [-7.089, 0.271, 8.871], [-5.672, 4.55, 10.224], [-2.836, 4.549, 10.217], [0.004, 4.546, 10.229], [-5.685, 2.762, 10.663], [-2.828, 2.759, 10.628], [0.015, 2.759, 10.705], [-4.25, 5.668, 10.732], [-1.416, 5.662, 10.749], [-7.09, 5.68, 10.74], [-5.681, 0.993, 11.192], [-2.824, 1.001, 11.174], [0.007, 0.988, 11.25], [-4.241, 5.337, 12.622], [-1.438, 5.287, 12.617], [-7.066, 5.27, 12.644], [-5.619, 0.698, 13.015], [-2.86, 0.725, 12.986], [-0.026, 0.6, 13.086], [-4.344, 3.873, 14.009], [-1.094, 3.73, 13.858], [-7.083, 3.494, 13.287], [-4.25, 1.789, 13.572], [-1.443, 1.631, 13.74], [-7.077, 1.636, 13.67], [-6.696, 6.966, 15.808], [-10.551, 6.99, 15.752], [-6.349, 9.953, 15.674], [-10.954, 9.976, 15.83], [-8.618, 8.679, 15.956], [-4.376, 8.229, 15.856], [-8.634, 5.266, 15.836], [-4.417, 5.625, 15.851], [-8.772, 6.958, 17.791], [-4.649, 6.973, 17.906], [-8.91, 9.942, 17.986], [-4.528, 9.893, 17.843], [-6.735, 8.541, 17.775], [-10.969, 8.387, 17.806], [-6.723, 5.418, 17.816], [-10.988, 5.586, 17.835], [-6.547, 6.98, 19.894], [-10.801, 6.98, 19.894], [-6.547, 9.916, 19.894], [-10.801, 9.916, 19.894], [-8.674, 8.448, 19.894], [-4.421, 8.448, 19.894], [-8.674, 5.512, 19.894], [-4.421, 5.512, 19.894], [-8.674, 6.98, 21.949], [-4.421, 6.98, 21.949], [-8.674, 9.916, 21.949], [-4.421, 9.916, 21.949], [-6.547, 8.448, 21.949], [-10.801, 8.448, 21.949], [-6.547, 5.512, 21.949], [-10.801, 5.512, 21.949]]}, "structure_relaxed_by_DFT": {"cell_angstrom": [[0.0, 5.872, 0.0], [-8.507, 0.0, 0.0], [0.0, 0.0, 27.449]], "elements": ["O", "O", "O", "Al", "Al", "Al", "Cu", "Cu", "Cu", "O", "O", "O", "O", "O", "O", "Al", "Al", "Al", "Cu", "Cu", "Cu", "O", "O", "O", "O", "O", "O", "Cu", "Cu", "Cu", "Al", "Al", "Al", "O", "O", "O", "O", "O", "O", "Al", "Al", "Al", "Cu", "Cu", "Cu", "O", "O", "O", "Zn", "Zn", "Zn", "Zn", "Cu", "Cu", "Cu", "Cu", "Zn", "Zn", "Zn", "Zn", "Cu", "Cu", "Cu", "Cu", "Zn", "Zn", "Zn", "Zn", "Cu", "Cu", "Cu", "Cu", "Zn", "Zn", "Zn", "Zn", "Cu", "Cu", "Cu", "Cu"], "positions_angstrom": [[-5.672, 3.139, 5.5], [-2.836, 3.139, 5.5], [-0.001, 3.139, 5.5], [-4.254, 4.103, 6.074], [-1.418, 4.103, 6.074], [-7.089, 4.103, 6.074], [-5.671, 1.36, 6.016], [-2.836, 1.36, 6.016], [-0.0, 1.36, 6.016], [-5.671, 5.404, 6.424], [-2.836, 5.404, 6.424], [-0.0, 5.404, 6.424], [-4.254, 3.844, 7.895], [-1.418, 3.844, 7.895], [-7.089, 3.844, 7.895], [-5.671, 5.018, 8.34], [-2.836, 5.018, 8.34], [-0.0, 5.018, 8.34], [-4.253, 2.053, 8.383], [-1.418, 2.053, 8.383], [-7.089, 2.053, 8.383], [-4.253, 0.271, 8.871], [-1.418, 0.271, 8.871], [-7.089, 0.271, 8.871], [-5.672, 4.545, 10.216], [-2.838, 4.544, 10.208], [0.004, 4.542, 10.218], [-5.693, 2.757, 10.652], [-2.832, 2.751, 10.602], [0.02, 2.756, 10.695], [-4.252, 5.666, 10.731], [-1.417, 5.659, 10.744], [-7.09, 5.676, 10.738], [-5.684, 0.991, 11.182], [-2.825, 0.999, 11.159], [0.004, 0.988, 11.235], [-4.243, 5.34, 12.613], [-1.44, 5.284, 12.597], [-7.073, 5.261, 12.616], [-5.624, 0.688, 13.005], [-2.862, 0.722, 12.971], [-0.028, 0.589, 13.063], [-4.332, 3.839, 13.971], [-1.092, 3.735, 13.852], [-7.082, 3.476, 13.248], [-4.254, 1.802, 13.524], [-1.443, 1.62, 13.713], [-7.081, 1.615, 13.657], [-6.688, 6.943, 15.772], [-10.535, 7.008, 15.706], [-6.353, 9.97, 15.662], [-10.94, 9.953, 15.838], [-8.587, 8.682, 15.918], [-4.376, 8.208, 15.819], [-8.647, 5.268, 15.826], [-4.391, 5.613, 15.81], [-8.752, 6.956, 17.734], [-4.657, 6.958, 17.865], [-8.925, 9.928, 17.942], [-4.51, 9.887, 17.782], [-6.718, 8.531, 17.744], [-10.967, 8.356, 17.778], [-6.722, 5.41, 17.802], [-10.986, 5.611, 17.791], [-6.554, 6.973, 19.844], [-10.807, 6.973, 19.844], [-6.554, 9.909, 19.844], [-10.807, 9.909, 19.844], [-8.681, 8.441, 19.844], [-4.427, 8.441, 19.844], [-8.681, 5.505, 19.844], [-4.427, 5.505, 19.844], [-8.681, 6.973, 21.899], [-4.427, 6.973, 21.899], [-8.681, 9.909, 21.899], [-4.427, 9.909, 21.899], [-6.554, 8.441, 21.899], [-10.807, 8.441, 21.899], [-6.554, 5.505, 21.899], [-10.807, 5.505, 21.899]]}, "notes_on_the_results": {"warnings": ["The ceramic's top, from which the height is taken, is at its highest Cu, and 0.40 Å above the bare face's. Of the atoms in its outer 1 Å, 3 of 3 Cu have risen by 0.19 to 0.92 Å and 1 of 6 O has risen by 0.15 Å. The rest have kept their heights within 0.1 Å.", "By PET-MAD's energies of known phases, these two would react, by 0.18 eV an atom. This is their contact before any new phase has grown."]}, "run_times": ["search of a film's placings with PET-MAD (80 atoms): 76 s on 16 vCPUs (AMD EPYC).", "r²SCAN+rVV10 relaxation of a slab, 5 runs (32 to 80 atoms): 45 to 431 s each on 16 vCPUs (Intel Xeon).", "r²SCAN+rVV10 levels of a slab (80 atoms): 46 s on 16 vCPUs (Intel Xeon)."]}